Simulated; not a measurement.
{"formula": "CaAu2SnSe4", "space_group": "I222", "property": "relaxed structure and formation energy", "method": {"name": "r²SCAN+rVV10", "program": "our DFT code", "known_error": "On layered crystals in our tests, it missed measured formation enthalpies by 0.08 eV per atom and volumes by 1.9% on average. Its competing phases and elements may have used any of our builds. Put on one zero, their energies agreed within 0.13 meV per atom in nine of ten, but about one magnetic run in fifty ended in another state."}, "notes": ["A learned potential took the relaxation's first steps, and DFT finished it. No distortion of lower symmetry was looked for, except any that an order of spins or orbitals brings, so the crystal may be unstable against one.", "The values with spin–orbit coupling rest on a further run, with no atom moved. All the others leave it out. In our tests on six compounds, our DFT code and VASP differed by 0.01 eV per atom on average in the coupling's effect on the formation energy.", "The hull is built from a list of measured and predicted phases of these elements, in the same method. Most of those were relaxed by a learned potential and then loosely by DFT, which in a few left the potential's cell as it was.", "In our tests the cohesive energies of 22 transition metals missed by 0.4 eV per atom on average, and a compound carries its elements' errors in proportion.", "The formation energy is relative to fcc Ca, fcc Au, grey Sn and trigonal Se.", "Our list of phases has no other structure of this formula, so none was compared.", "The gap in r²SCAN+rVV10 is typically 20 to 30% too narrow, by our tests."], "caution": "Some of these results are doubtful; see the notes after them.", "values": {"formation_energy_eV_per_atom": -0.68, "energy_above_hull_meV_per_atom": 93, "cohesive_energy_eV_per_atom": 3.69, "band_gap_eV": 1.34, "gap_is_direct": false, "least_direct_gap_eV": 1.48, "density_g_per_cm3": 6.65, "volume_Å3_per_atom": 27.1, "magnetic_order": "none", "formation_energy_with_spin_orbit_eV_per_atom": -0.666, "band_gap_with_spin_orbit_eV": 1.29, "least_direct_gap_with_spin_orbit_eV": 1.42, "dimensions_of_bonding": 2, "is_polar": false, "nearest_neighbours_Å": {"Au–Se": 2.43, "Sn–Se": 2.56, "Ca–Se": 2.93}, "neighbours": {"Ca": "4 Se at 2.93 Å [CaSe₄, with angles of 88, 120 and 122°]", "Au": "4 Se (2 at 2.43 and 2 at 3.32 Å, the nearest two 179° apart) and 1 Au at 3.13 Å [AuSe₄, with angles of 78, 102, 161 and 179°; 2 more Se at 3.95 Å]", "Sn": "4 Se at 2.56 Å [SnSe₄ tetrahedron, angles 106 to 113°]", "Se": "2 Au at 2.43 and 3.32 Å, 1 Sn at 2.56 Å and 1 Ca at 2.93 Å"}, "shortest_distances_of_other_pairs_Å": {"Ca–Sn": 3.65, "Au–Sn": 3.7, "Ca–Au": 3.94}, "lowest_mixture_of_other_formulas": [{"formula": "SnSe2", "space_group": "P-3m1", "share_of_atoms": 0.375, "formation_energy_eV_per_atom": -0.443, "structure_is_from": "the Materials Project"}, {"formula": "AuSe", "space_group": "C2/m", "share_of_atoms": 0.25, "formation_energy_eV_per_atom": -0.088, "structure_is_from": "the Materials Project"}, {"formula": "CaSe", "space_group": "Fm-3m", "share_of_atoms": 0.25, "formation_energy_eV_per_atom": -2.337, "structure_is_from": "the Materials Project"}, {"formula": "Au", "share_of_atoms": 0.125}], "energy_above_that_mixture_meV_per_atom": 93}, "structure": {"cell": {"a": 6.697, "b": 7.294, "c": 8.876}, "sites": [["Ca", "2a", 0, 0, 0], ["Au", "4h", 0.5, 0.2853, 0], ["Sn", "2d", 0, 0.5, 0], ["Se", "8k", 0.2111, 0.288, 0.8337]], "relaxed_in": "r²SCAN+rVV10", "before_relaxation": {"source": "a calculated one from the Alexandria database", "space_group": "I222", "cell": {"a": 6.698, "b": 7.404, "c": 9.502}, "sites": [["Ca", "2a", 0, 0, 0], ["Au", "4h", 0.5, 0.2797, 0], ["Sn", "2d", 0, 0.5, 0], ["Se", "8k", 0.2091, 0.2848, 0.8423]]}}, "notes_on_the_results": {"notes": ["In a separate calculation of its elastic constants at 0 K, a strain lowered the structure's energy, so it came out mechanically unstable. These values are for it undistorted.", "Through its 4 Se, Ca shares edges with 2 Sn, and corners with 8 Au. Through its 4 Se, Au shares corners with 4 Ca, 4 Au (Au–Se–Au 151°) and 4 Sn. Through its 4 Se, Sn shares edges with 2 Ca, and corners with 8 Au.", "The strongest bonds, judged by their lengths, form layers, and the shortest contact between those is Au–Se at 3.32 Å.", "No moments survive from a start with parallel spins.", "The band gap is indirect, from the zone-boundary point k = (0, 0, 1) to Γ. The least direct gap lies at the zone-boundary point k = (0, 0, 1). Here k is in the reciprocal axes of the conventional cell."]}, "run_times": {"relaxation_and_ground_state": ["The learned potential PET-MAD, first guess at the structure, which DFT may not use (8 atoms): 11 s on 4 vCPUs (AMD EPYC).", "Our DFT code, r²SCAN+rVV10 single point, 2 runs (8 atoms): 7 s (3×3×3 k-mesh) and 13 s (45 k-points, spin-polarised) on 4 vCPUs (AMD EPYC).", "Our DFT code, r²SCAN+rVV10 relaxation (8 atoms, 45 k-points, 8 steps): 28 s on 4 vCPUs (AMD EPYC).", "Our DFT code, r²SCAN+rVV10 relaxation (8 atoms, 192 k-points, 5 steps): 14 s on 16 vCPUs (AMD EPYC).", "Our DFT code, r²SCAN+rVV10 single point with band energies, 2 runs (8 atoms, 48 k-points): 10 s (bands at 8 k-points) and 23 s (bands at 70 k-points) on 4 vCPUs (AMD EPYC).", "Our DFT code, r²SCAN+rVV10+SOC single point with band energies (8 atoms, 3×3×3 k-mesh, bands at 8 k-points): 8 s on 16 vCPUs (AMD EPYC).", "Together these used 12 vCPU-minutes."]}}